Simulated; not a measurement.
{"formula": "Re6Se7I4", "space_group": "R3c", "property": "point defect", "of": {"defect": "O on I's site", "site": ["I", "6a", 0, 0, 0.1397]}, "method": {"name": "HSE06 supercell at one k-point, with the atoms held where r²SCAN+rVV10 left them after a search in PBEsol, and corrected for its size", "program": "VASP 6.6.1, with our DFT code for the band gap and the permittivities, and pydefect 0.10.1 for the correction"}, "notes": ["The remaining notes are on the crystal's structure and ground state.", "The gap in r²SCAN+rVV10 is typically 20 to 30% too narrow, by our tests.", "With spin–orbit coupling a gap in r²SCAN+rVV10 is usually too narrow, so it needn't be nearer the real one than the gap without."], "caution": "Some of these results are doubtful; see the notes after them.", "values": {"stable_charges": null, "transition_levels": null}, "structure": {"cell": {"a": 10.274, "c": 31.978}, "sites": [["Re", "18b", 0.0175, 0.1544, 0], ["Re", "18b", 0.1561, 0.018, 0.5668], ["Se", "6a", 0, 0, 0.4367], ["Se", "18b", 0.0352, 0.3001, 0.0648], ["Se", "18b", 0.0686, 0.3686, 0.169], ["I", "6a", 0, 0, 0.1397], ["I", "18b", 0.0684, 0.3992, 0.9493]], "relaxed_in": "r²SCAN+rVV10", "starting_structure": "a guess, made by putting other elements into another crystal's structure, and relaxing or resizing it with learned potentials"}, "ground_state": {"method": "r²SCAN+rVV10", "program": "our DFT code", "energy_above_hull_meV_per_atom": 0, "magnetic_order": "none"}, "notes_on_the_results": {"notes": ["Charges from +1 to −1 were calculated, in a supercell of 68 atoms whose images lie 10.3 Å apart. There, at one mean-value k-point, away from Γ, VASP relaxed nine defect structures with PBEsol, and then, with r²SCAN+rVV10, the best at each charge that the defect held. A relaxation stops, often at its first step in the second functional, once it is predicted to gain under 4 meV more in the first or 8 meV in the second, and that gain is counted. One that runs out of steps may have up to 50 meV left. The size correction (after Kumagai and Oba) uses a static permittivity of 6.3 to 7.3 by axis. Of two sites it is on the one that is lowest at a charge of −1, by 1.01 eV in PBEsol. Its other charges were started only there, and on another site its levels may differ.", "VASP then ran HSE06 on three of the defect's structures and on the perfect cell, with the atoms held. Those are the states that were stable in r²SCAN or might become so, and the hybrid hasn't tested any other charge. The valence-band top is the perfect cell's highest level, moved by r²SCAN's step from its k-point to the true top, and the gap of 2.5 eV is HSE06's by our DFT code. These values leave out spin–orbit coupling, which narrows the ground state's gap by 0.29 eV.", "Its levels in HSE06 aren't settled, since not every run finished soundly.", "Counting from the valence-band top, the study from r²SCAN+rVV10's energies, in the same gap, has (0/−1) at 0.58 eV.", "These further numbers aren't settled. By HSE06's own states, at 0 and −1, (0/−1) lies 0.50 eV above the valence-band top.", "The remaining notes are on the crystal's structure and ground state.", "The ground state's band edges weren't searched for again with spin–orbit coupling, so its gap with that may be too wide."], "on_the_method": {"known_error": "Only two deep acceptors' levels were checked, which were 0.06 and 0.13 eV deeper than measured."}}, "run_times": {"this_property": ["Our DFT code, r²SCAN single point (34 atoms, 16 k-points): 32 s on 4 vCPUs (Intel Xeon).", "Our DFT code, r²SCAN single point (34 atoms, 50 k-points): 42 s on 16 vCPUs (Intel Xeon).", "Our DFT code, r²SCAN single point with band energies, 3 runs (34 atoms): from 26 s (16 k-points, bands at 19 k-points) to 31 s (16 k-points, bands at 14 k-points) on 16 vCPUs, summing to 84 s.", "Our DFT code, HSE06 single point with band energies (34 atoms, 2×2×2 k-mesh, bands at 1 k-point): 7.7 min on 32 vCPUs (Intel Xeon).", "Our DFT code, r²SCAN DFPT Γ-point phonons, permittivity and Born charges with their ground state (34 atoms, 16 k-points, further k-points of its own for the field's response): 8.0 min on 16 vCPUs (Intel Xeon).", "pydefect, finite-size charge corrections, 10 runs: 2 to 5 s each on 4 vCPUs, summing to 34 s.", "Its runs, timed or not, include those on the perfect crystal, and the semilocal search for the defect's structures."]}}